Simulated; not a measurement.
{"formula": "SrZn2GaAl", "space_group": "I4mm", "property": "plasma frequency and Fermi velocity", "method": {"name": "r²SCAN", "program": "The DFT code and BoltzTraP2 26.3.1", "known_error": "In our tests on 28 metals, its plasma frequencies missed the measured ones by 13% in the median and were mostly too high, most of all in the magnets Fe and FeSn, at 1.7 and 2.6 times the measured."}, "notes": ["BoltzTraP2 interpolated the bands from 180 irreducible k-points. The sums over the Fermi surface are at 300 K, without spin–orbit coupling. The plasma frequency is Drude's, unscreened. All electrons are taken to have one mean free path λ, which isn't calculated. Correlations that make electrons heavier are left out."], "structure": {"cell": {"a": 4.366, "c": 10.77}, "sites": [["Sr", "2a", 0, 0, 0], ["Zn", "4b", 0, 0.5, 0.2462], ["Ga", "2a", 0, 0, 0.6167], ["Al", "2a", 0, 0, 0.3763]], "relaxed_in": "r²SCAN", "starting_structure": "a calculated one from the Open Quantum Materials Database"}, "values": {"plasma_frequency_eV": 6.03, "rms_fermi_velocity_1e5_m_per_s": 9.4, "resistivity_times_mean_free_path_1e-16_ohm_m2": 13.0, "lowest_plasma_frequency_eV": 5.77, "highest_plasma_frequency_eV": 6.53, "resistivity_times_mean_free_path_along_best_axis_1e-16_ohm_m2": 11.9, "resistivity_times_mean_free_path_along_worst_axis_1e-16_ohm_m2": 13.6}, "ground_state": {"method": "r²SCAN", "program": "dft", "energy_above_hull_meV_per_atom": 42, "magnetic_order": "none"}, "notes_on_the_results": {"notes": ["The plasma frequency is 5.77 eV in the ab plane and 6.53 along c, with a root mean square of 6.03. On their own k-mesh, these sums have 0.32 states per eV and atom at the Fermi level.", "The resistivity times λ is 13.6 × 10⁻¹⁶ Ω m² in the ab plane and 11.9 along c, with a harmonic mean of 13.0."]}, "run_times": {"this_property": ["r²SCAN single point with band energies, 3 runs (5 atoms, 512 k-points): from 15 s (bands at 89 k-points) to 52 s (bands at 320 k-points) on 4 vCPUs (Intel Xeon), summing to 89 s.", "BoltzTraP2, band interpolation and Boltzmann transport, 2 runs (5 atoms, 3 bands): 7 s (89 irreducible k-points) and 10 s (180 irreducible k-points) on 4 vCPUs (AMD EPYC).", "Together these used 7.1 vCPU-minutes."]}}